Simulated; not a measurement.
{"formula": "La2Pt2Zn", "space_group": "P4/mbm", "property": "relaxed structure and formation energy", "method": {"name": "r²SCAN", "program": "our DFT code", "known_error": "On alloys and other crystals with few anions or none in our tests, it missed measured formation enthalpies by 0.05 eV per atom and volumes by 1.5% on average. Its competing phases and elements may have used any of our builds. Put on one zero, their energies agreed within 0.13 meV per atom in nine of ten, but about one magnetic run in fifty ended in another state."}, "notes": ["A learned potential took the relaxation's first steps, and DFT finished it. No distortion of lower symmetry was looked for, except any that an order of spins or orbitals brings, so the crystal may be unstable against one.", "The values with spin–orbit coupling rest on a further run, with no atom moved. All the others leave it out. In our tests on six compounds, our DFT code and VASP differed by 0.01 eV per atom on average in the coupling's effect on the formation energy.", "The hull is built from a list of measured and predicted phases of these elements, in the same method. Most of those were relaxed by a learned potential and then loosely by DFT, which in a few left the potential's cell as it was.", "In our tests the cohesive energies of 22 transition metals missed by 0.4 eV per atom on average, and a compound carries its elements' errors in proportion.", "The states at the Fermi level are averaged over about 0.1 eV.", "The formation energy is relative to double hcp La, fcc Pt and hcp Zn."], "structure": {"cell": {"a": 7.737, "c": 3.98}, "sites": [["La", "4g", 0.1742, 0.6742, 0], ["Pt", "4h", 0.3677, 0.8677, 0.5], ["Zn", "2b", 0, 0, 0.5]], "relaxed_in": "r²SCAN", "before_relaxation": {"source": "a calculated one from the Alexandria database", "space_group": "P4/mbm", "cell": {"a": 7.693, "c": 4.056}, "sites": [["La", "4g", 0.1724, 0.6724, 0], ["Pt", "4h", 0.3665, 0.8665, 0.5], ["Zn", "2b", 0, 0, 0.5]]}}, "values": {"formation_energy_eV_per_atom": -1.008, "energy_above_hull_meV_per_atom": 85, "cohesive_energy_eV_per_atom": 5.15, "band_gap_eV": 0.0, "states_at_fermi_level_per_eV_per_atom": 0.66, "unenhanced_sommerfeld_coefficient_mJ_per_K2_per_mol_of_atoms": 1.55, "density_g_per_cm3": 10.22, "volume_Å3_per_atom": 23.82, "magnetic_order": "none", "formation_energy_with_spin_orbit_eV_per_atom": -0.972, "band_gap_with_spin_orbit_eV": 0.0, "states_at_fermi_level_with_spin_orbit_per_eV_per_atom": 0.66, "dimensions_of_bonding": 3, "is_polar": false, "nearest_neighbours_Å": {"Pt–Pt": 2.9, "La–Pt": 2.91, "Pt–Zn": 3.02}, "neighbours": {"La": "6 Pt (2 at 2.91 and 4 at 3.11 Å), 4 Zn at 3.48 Å and 1 La at 3.81 Å", "Pt": "1 Pt at 2.90 Å, 6 La (2 at 2.91 and 4 at 3.11 Å) and 2 Zn at 3.02 Å", "Zn": "4 Pt at 3.02 Å and 8 La at 3.48 Å"}, "shortest_distances_of_other_pairs_Å": {"Zn–Zn": 3.98}, "lowest_mixture_of_other_formulas": [{"formula": "LaPtZn", "space_group": "Pnma", "share_of_atoms": 0.6, "formation_energy_eV_per_atom": -0.972, "structure_is_by_analogy": true}, {"formula": "LaPt", "space_group": "Cmcm", "share_of_atoms": 0.4, "formation_energy_eV_per_atom": -1.273, "structure_is_from": "the Materials Project"}], "energy_above_that_mixture_meV_per_atom": 85}, "notes_on_the_results": {"notes": ["Another structure of this formula, one built by analogy in space group Immm, lies 6 meV per atom below the crystal. That structure has a formation energy of −1.014 eV per atom and 22.8 Å³ per atom, and is listed with 5 atoms in its primitive cell. On its own mesh of k-points, that structure's gap is zero in r²SCAN.", "No lower state came from starting with parallel or opposed spins."]}, "run_times": {"relaxation_and_ground_state": ["The learned potential PET-MAD, first guess at the structure, which DFT may not use (10 atoms): 12 s on 4 vCPUs (Intel Xeon).", "Our DFT code, r²SCAN single point, 9 runs (10 atoms): from 11 s (192 k-points, light settings) to 33 s (400 k-points) on 4 vCPUs (AMD EPYC), summing to 3.2 min.", "Our DFT code, r²SCAN single point, 3 runs (20 atoms, 96 k-points, spin-polarised, light settings): 13 to 21 s each on 16 vCPUs (AMD EPYC), summing to 51 s.", "Our DFT code, r²SCAN relaxation (10 atoms, 160 k-points, 4 steps): 8 s on 16 vCPUs (AMD EPYC).", "Our DFT code, r²SCAN single point with band energies (10 atoms, 180 k-points, bands at 118 k-points): 11 s on 16 vCPUs (AMD EPYC).", "Our DFT code, r²SCAN single point with density of states (10 atoms, 108 k-points, 864-point k-mesh for the density of states): 31 s on 4 vCPUs (AMD EPYC).", "Our DFT code, r²SCAN+SOC single point with density of states (10 atoms, 108 k-points, 864-point k-mesh for the density of states): 28 s on 16 vCPUs (AMD EPYC).", "Together these used 42 vCPU-minutes."]}}